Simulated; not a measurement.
{"formula": "Cd4BeSe5", "space_group": "I-4", "property": "point defect", "of": {"defect": "interstitial Be"}, "method": {"name": "r²SCAN+rVV10 supercell at one k-point, searched from several starting structures in PBEsol, corrected for its size, and set against HSE06's band edges", "program": "VASP 6.6.1, with our DFT code for the band edges and the permittivity, and pydefect 0.10.1 for the correction"}, "notes": ["Charges from +2 to 0 were calculated, in a supercell of 50 atoms whose images lie 11.0 Å apart. There, at one mean-value k-point, away from Γ, VASP relaxed seven defect structures with PBEsol, and then, with r²SCAN+rVV10, the best at each charge that the defect held. A relaxation stops, often at its first step in the second functional, once it is predicted to gain under 4 meV more in the first or 8 meV in the second, and that gain is counted. One that runs out of steps may have up to 50 meV left. The size correction (after Kumagai and Oba) uses a static permittivity of 9.7 to 9.8 by axis.", "Only its likeliest places were calculated, so a lower one may have been missed. Only the nearest neighbours are listed, so longer bonds may be left out.", "The remaining notes are on the crystal's structure and ground state.", "The gap in r²SCAN+rVV10 is typically 20 to 30% too narrow, by our tests."], "caution": "Some of these results are doubtful; see the notes after them.", "structure": {"cell": {"a": 9.291, "c": 5.929}, "sites": [["Cd", "8g", 0.1036, 0.2903, 0.4995], ["Be", "2a", 0, 0, 0], ["Se", "2c", 0, 0.5, 0.25], ["Se", "8g", 0.085, 0.8198, 0.7844]], "relaxed_in": "r²SCAN+rVV10", "starting_structure": "a calculated one, made by putting other elements into a structure from the Materials Project or the Crystallography Open Database and relaxing it with the learned potential PET-OMat"}, "values": {"host_band_gap_eV": 1.97, "stable_charges": [2, 1, 0], "further_charges_may_be_stable": true, "transition_levels": [{"charges": "+2/+1", "above_valence_band_eV": 1.89, "below_conduction_band_eV": 0.08, "kind": "shallow donor"}, {"charges": "+1/0", "above_valence_band_eV": 1.95, "below_conduction_band_eV": 0.02, "kind": "shallow donor"}], "formation_energy_with_fermi_level_at_valence_band_top_eV": {"+2": -0.88, "+1": 1.01, "0": 2.97}, "formation_energy_with_fermi_level_in_mid_gap_eV": 1.09, "growth_for_these_energies": {"favours_the_defect": "most", "chemical_potentials_from_elements_at_0_K_eV": {"Be": -0.43}, "in_equilibrium_with": ["the phases into which the crystal would decompose, in its place", "elemental Cd", "solid BeSe from the Materials Project", "solid CdSe from the Materials Project"]}, "opposite_growth": {"chemical_potentials_from_elements_at_0_K_eV": {"Be": -1.89}, "in_equilibrium_with": ["the phases into which the crystal would decompose, in its place", "elemental Se", "solid BeSe from the Materials Project"], "adds_to_formation_energy_eV": 1.45}}, "ground_state": {"method": "r²SCAN+rVV10", "program": "our DFT code", "energy_above_hull_meV_per_atom": 15, "magnetic_order": "none"}, "notes_on_the_results": {"notes": ["Aligned by the mean electrostatic potential, HSE06's valence-band top lies 0.28 eV below r²SCAN+rVV10's, and its conduction-band bottom 0.22 eV above r²SCAN+rVV10's, whose gap is 1.47 eV with the supercell's settings. Unless it is said below, a deep level stays put while those edges move, so its depth changes by that edge's shift.", "The level (+2/+1) is shallow: no deeper state of its electron was found by a search that began in PBEsol, and a hydrogen-like model with a calculated band mass of 0.14 free-electron masses binds it by roughly 0.079 eV. The level (+1/0) is shallow: no deeper state of its electron was found by a search that began in PBEsol, and a hydrogen-like model with a calculated band mass of 0.14 free-electron masses binds it by roughly 0.02 eV.", "At a charge of +2, it has 4 Se at 2.33 Å.", "These energies put the crystal 15 meV per atom above its competing phases of other formulas, which is within the functional's error, so it is taken as level with them, which narrows the chemical potentials' range or fixes them. From its element at 0 K, whatever else that would form, it costs 0.43 eV less.", "No run was made at a negative charge, since the search stops where PBEsol shows no level of the defect's own for more electrons, so such a state isn't ruled out.", "With the Fermi level less than 0.44 eV above the valence-band top its energy is below zero, so it would form until it had pushed the Fermi level back."], "on_the_method": {"known_error": "This sort of defect wasn't checked systematically, but donors' levels deeper than 0.1 eV were 0.4 eV from measured ones on average, and anion vacancies' 0.6 eV; formation energies were 0.5 eV off for Schottky and Frenkel pairs, nearly all in halides, and a like calculation of neutral oxygen vacancies was 0.8 eV off."}}, "run_times": {"this_property": ["Our DFT code, r²SCAN single point, 2 runs (10 atoms): 8 s (32 k-points) and 23 s (160 k-points) on 4 vCPUs (AMD EPYC).", "Our DFT code, r²SCAN single point with band energies, 2 runs (10 atoms, 32 k-points): 9 s (bands at 3 k-points) and 19 s (bands at 42 k-points) on 4 vCPUs (AMD EPYC).", "Our DFT code, HSE06 single point (10 atoms, 45 k-points): 55 s on 16 vCPUs (AMD EPYC).", "Our DFT code, r²SCAN single point with band energies (10 atoms, 5×5×5 k-mesh, bands at 4 k-points): 18 s on 4 vCPUs (AMD EPYC).", "Our DFT code, r²SCAN DFPT Γ-point phonons, permittivity and Born charges with their ground state (10 atoms, 81 k-points, 192-point k-mesh for the density and further k-points of its own for the field's response): 1.8 min on 16 vCPUs (AMD EPYC).", "pydefect, finite-size charge corrections, 6 runs: 2 to 3 s each on 4 vCPUs (AMD EPYC), summing to 13 s.", "Its runs, timed or not, include those on the perfect crystal, and any on an element, but not those behind its hull of competing phases."]}}